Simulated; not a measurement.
{"formula": "Bi2FeTiO6", "space_group": "Pm", "property": "band gap", "method": {"name": "HSE06, without phonons or spin–orbit coupling, but for the values that name the coupling", "program": "dft", "known_error": "In our tests on 44 magnetic insulators of 3d metals, HSE06 missed the measured gap, mostly an edge of absorption, by 0.7 eV on average, and was usually too wide."}, "notes": ["Whether the gap is direct is judged in the zone of the magnetic cell, which is twice as large as the crystal's primitive cell and folds its bands.", "That is with the moments along c, and is only an estimate, since a magnet's band edges may be other states in the two methods.", "The remaining notes are on the crystal's structure and ground state.", "r²SCAN+U can choose the wrong magnetic order, or give one to a crystal that really has none."], "structure": {"cell": {"a": 4.851, "b": 5.385, "c": 5.381, "beta": 91.06}, "sites": [["Bi", "1a", 0, 0, 0], ["Bi", "1b", 0.0307, 0.5, 0.5406], ["Fe", "1a", 0.4573, 0, 0.5546], ["Ti", "1b", 0.4256, 0.5, 0.0709], ["O", "1a", 0.8438, 0, 0.62], ["O", "1b", 0.7889, 0.5, 0.0712], ["O", "2c", 0.2868, 0.2596, 0.821], ["O", "2c", 0.2952, 0.2621, 0.3093]], "relaxed_in": "r²SCAN+U (U = 2.5 eV on Fe and 1.4 eV on Ti)", "starting_structure": "a calculated one from the Alexandria database"}, "values": {"band_gap_eV": 1.28, "gap_type": "indirect, but nearly direct", "least_direct_gap_eV": 1.3, "band_gap_with_spin_orbit_eV": 1.07, "sizes_of_the_largest_moments_within_atomic_spheres_μB": {"Fe": 3.27}}, "ground_state": {"method": "r²SCAN+U", "program": "dft", "energy_above_hull_meV_per_atom": 46, "band_gap_eV": 0.94, "band_gap_with_spin_orbit_eV": 0.73, "magnetic_order": "antiferromagnetic"}, "notes_on_the_results": {"notes": ["The gap with spin–orbit coupling is HSE06's, less the 0.21 eV that the coupling takes from the gap in r²SCAN+U on this structure.", "The coupling changes the ground state's gap by at most a third, and on average narrows its direct gaps by under a third of the least one, so the bands are taken not to be inverted by it.", "The remaining notes are on the crystal's structure and ground state.", "Another structure of this formula, one from the Materials Project in space group P1, lies 7 meV per atom below the crystal."]}, "run_times": {"this_property": ["HSE06 single point with band energies, 2 runs (20 atoms, 3×3×3 k-mesh, bands at 6 k-points, spin-polarised): 77 to 80 s each on 16 vCPUs (AMD EPYC).", "PBEsol+U single point, 2 runs (20 atoms, 2×2×2 k-mesh, spin-polarised): 11 to 12 s each on 4 vCPUs (Intel Xeon).", "PBEsol+U search for the lowest filling of the orbitals (20 atoms, 2×2×2 k-mesh, spin-polarised, light settings): 54 s on 4 vCPUs (Intel Xeon).", "Together these used 47 vCPU-minutes."]}}